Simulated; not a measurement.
{"property": "adsorption energy", "adsorbate": "EtOH", "adsorbate_name": "ethanol", "adsorbate_formula": "C2H6O", "surface": "bare Mo(110)", "series": ["Adsorption of water and the alcohols, ROH, on bare Mo(110), changing the group R", "Adsorption of ethyl compounds, EtX, on bare Mo(110), changing the head group X", "Adsorption of EtOH on the close-packed faces of bare metals, changing the metal", "Adsorption of EtOH on the metals, nitrides and oxides that meet in selective deposition, changing the surface"], "definition": "The energy of the slab with one adsorbate, less those of the relaxed clean slab and the free adsorbate, so that a negative one means binding. It has no zero-point, thermal or spin–orbit term.", "method": "Plane-wave PAW DFT, with a dipole correction and Gaussian smearing of 0.2 eV, extrapolated to none. r²SCAN+rVV10 relaxed the slabs at a cutoff of 570 eV with a Γ-centred 3×3 mesh. rev-vdW-DF2 and vdW-DF2 each relaxed the lowest structure and its references again, with no search of its own (so a looser form may be lower in it) and with the slab scaled to its own lattice, at 510 eV (570 for vdW-DF2). The free adsorbate is in a box, at Γ with 0.01 eV of smearing, relaxed from a conformer that the learned potential OrbMol chose. The DFT code's cutoffs are the middle of a smooth edge, and its single points have its search for lower electronic states. The slab's runs have no spin.", "slab": "The slab was cut from the bulk crystal, with 4 atomic layers. The lowest 2 are held at the bulk's places. Its cell has 64 Mo, and one adsorbate on one side, which is 0.89 per nm².", "search": "The learned potential PET-MAD with D3 and another learned potential proposed poses from 240 starts and 68 further moves. DFT took a few steps in 10 trials, and went on to relax 5. The search was for the whole molecule, and didn't look for its reactions, whose products may lie much lower. Starts were put in contact, so a barrier may lie between the gas and a structure here.", "known_errors": "Against 16 measured energies of NH₃ and small organic molecules on Cu, Ag, Au and Pt, r²SCAN+rVV10 failed our check. It missed them by 0.22 eV on average (31% of their mean), always binding too strongly, and changes between like cases by 0.22 eV (42%). The other methods' errors in the energies were 11% in rev-vdW-DF2, 34% in vdW-DF2 and 55% in RPBE (4 cases). Against the RPA on its own structures, on Cu, Ru, Mo and TiN, r²SCAN+rVV10 bound molecules more strongly by 0.42 eV on average (44%, in 38 cases), and atoms and radicals by 0.45 eV (12%, in 17). rev-vdW-DF2 did so by 21% and 13%. In 70 random cases, two searches that were at least as thorough as this one differed by over 0.05 eV in five (by up to 1.2 eV, or about 50%), and in a sixth only one of them found a minimum with the molecule whole. So a lower structure is missed in a few per cent or more. In 25 cases, 1.3 to 2 times the area moved the energy by 0.02 eV on average (1%), and 0.19 at most. On ten metallic faces two more held layers moved CO's and O's energies by 0.06 eV on average (2%), and by 0.13 at most.", "adsorption_energy_eV": {"r²SCAN+rVV10": -1.09, "rev-vdW-DF2": -0.93, "vdW-DF2": -0.67}, "agreement": "The 3 functionals agree on the sign. They span 0.42 eV, or 39% of r²SCAN+rVV10's value.", "log10_of_the_desorption_rate_per_s": {"about": "Only an estimate, which takes the binding energy for the barrier. Its prefactor of 1e16 per second is assumed, and could be off by two or three powers of ten. Each 0.1 eV of error in the energy is about another, and r²SCAN+rVV10 mostly binds too strongly, so the true rate is probably higher, and may lie outside the range. A reaction may come first.", "150 °C": {"r²SCAN+rVV10": 3, "range_over_the_functionals": [3, 8]}, "300 °C": {"r²SCAN+rVV10": 6, "range_over_the_functionals": [6, 10]}}, "in_r²SCAN+rVV10": {"geometry": {"about": "A bond here is a distance within 0.4 Å of the sum of two covalent radii, or 0.3 Å with H.", "binding": "Its O is bonded to 2 Mo of the surface.", "bonds_to_the_surface": {"adsorbate O (which had bonds to 1 C and 1 H) to surface Mo": {"ang": [2.36, 2.39], "bond_index_ICOBI": [0.19, 0.18]}}, "height_of_its_lowest_O_over_the_outermost_Mo_ang": 1.99, "its_most_changed_bonds_free_and_adsorbed_ang": {"C–O": [[1.426, 1.475]], "O–H": [[0.96, 0.974]]}, "angles_free_and_adsorbed_deg": {"at its bonded O": [[108.3], [110.2]]}, "largest_move_in_the_slab_but_for_H_ang": {"Mo": 0.08}, "shortest_distance_to_its_periodic_images_ang": 7.87}, "parts_of_the_energy_eV": {"straining_the_slab": 0.09, "straining_the_adsorbate": 0.07, "joining_the_two_in_those_shapes": -1.25}, "rVV10's_term_within_the_whole_eV": -0.31, "bader_charges_e": {"net_on_the_adsorbate's_atoms": -0.04, "at_its_closest_bonds_before_and_after": {"adsorbate O (which had bonds to 1 C and 1 H)": [-1.11, -1.19], "surface Mo": [-0.06, 0.09]}}, "dipole_of_the_free_adsorbate_debye": 1.54, "work_function_clean_and_covered_eV": [4.74, 3.8], "d_band_centre_of_the_clean_site_from_the_fermi_level_eV": {"Mo": -0.22}, "other_relaxed_structures": [{"binding": "Its O is bonded to 1 Mo of the surface.", "closest_bonds": ["adsorbate O (which had bonds to 1 C and 1 H) to surface Mo, 2.23 Å"], "energy_from_the_same_zero_eV": -1.05}, {"binding": "1 of its C is bonded to 1 Mo of the surface.", "closest_bonds": ["adsorbate C (which had bonds to 1 C, 2 H and 1 O) to surface Mo, 2.63 Å"], "energy_from_the_same_zero_eV": -0.5}], "structure": {"about": "In Å, from the slab's nearest atom, with z along the outward normal.", "cell_ang": [[10.891, 0.0, 0.0], [-3.63, 10.268, 0.0], [0.0, 0.0, 28.0]], "adsorbate": ["C -2.64 0.73 3.87", "C -1.36 0.90 3.09", "O -1.34 -0.02 1.94", "H -2.73 -0.28 4.27", "H -3.50 0.93 3.23", "H -2.65 1.43 4.71", "H -1.29 1.90 2.64", "H -0.46 0.71 3.67", "H -1.26 -0.94 2.25"], "nearest_atoms_of_the_slab": ["Mo 0.00 0.00 0.00", "Mo -2.74 0.08 0.01", "Mo -0.91 2.65 -0.10", "Mo -1.84 -2.59 -0.10", "Mo 0.89 -2.54 -0.04", "Mo -3.64 2.62 -0.05", "Mo -5.43 0.03 -0.05", "Mo 1.81 2.61 -0.04", "Mo -1.84 5.19 -0.05", "Mo -4.55 -2.53 -0.04"]}}, "as_the_other_functionals_relaxed_it": {"rev-vdW-DF2": {"lattice_longer_by_percent": 0.1, "bond_from_its_O_to_Mo_ang": 2.36}, "vdW-DF2": {"lattice_longer_by_percent": 2.7, "bond_from_its_O_to_Mo_ang": 2.5}}, "orbital_levels_from_the_vacuum_eV": {"about": "An empty level within 1.2 eV of the vacuum is left out.", "r²SCAN+rVV10": {"free_adsorbate": {"highest_filled": -6.51}}}, "runs_below": "They are those on the slab with its adsorbate, and any that ran out of memory. The references' had like inputs, and are left out with their warnings. The first steps were stopped after six on purpose, which the DFT code can call a failure.", "run_times": ["relaxations with a learned potential, and not DFT, 2 runs (73 atoms): 1 to 25 s each on one shared H100.", "anneals by molecular dynamics, and relaxations with a learned potential, and not DFT (73 atoms): 27 s on one shared H100.", "search for poses with the learned potential PET-MAD-S 1.6.0 and D3 (73 atoms): 755 s on 16 vCPUs (AMD EPYC).", "r²SCAN+rVV10 first steps from several poses in the DFT code, 3 runs (73 atoms): 697 to 1,395 s each on 8 vCPUs (AMD EPYC).", "r²SCAN+rVV10 relaxation, 5 runs (73 atoms): 121 to 187 s each on 8 vCPUs (AMD EPYC).", "run in the DFT code that needed more memory, 2 runs: 310 to 430 s each on 8 vCPUs (AMD EPYC).", "r²SCAN+rVV10 single point (73 atoms): 253 s on 16 vCPUs (AMD EPYC).", "r²SCAN+rVV10 single point, 4 runs (73 atoms): 286 to 402 s each on 8 vCPUs (AMD EPYC).", "rev-vdW-DF2 relaxation (73 atoms): 279 s on 8 vCPUs (AMD EPYC).", "rev-vdW-DF2 single point (73 atoms): 82 s on 8 vCPUs (AMD EPYC).", "vdW-DF2 relaxation (73 atoms): 390 s on 8 vCPUs (AMD EPYC).", "vdW-DF2 single point (73 atoms): 56 s on 16 vCPUs (AMD EPYC)."]}